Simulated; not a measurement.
{"formula": "Zn2Mo3O8", "space_group": "P6_3mc", "property": "the gap and the moments in a hybrid functional", "method": {"name": "a hybrid functional, starting from the crystal as relaxed in r²SCAN+U (U = 2.7 eV on Mo)", "program": "dft", "settings": {"hybrid": "B3LYP"}, "run_in": "B3LYP", "as_run": ["The DFT code calculated the crystal as relaxed in r²SCAN+U, with no atom moved, in B3LYP, which has 20% exact exchange at every range, with parameters fitted to molecules."], "in_general": "Bands and any moments are made self-consistent in the hybrid from the ground state's magnetic order, with atoms held and without spin–orbit coupling. The less a crystal screens, the more exact exchange it needs. In our tests against 125 nonmagnetic solids' measured gaps, HSE06 was mostly nearer where PBE0 gave under 5 eV, which averaged 0.5 too wide. PBE0 was nearer above. Beyond 6.5 eV both fell short. The DFT code gives the levels and the moments, and our own scripts find the band edges among them."}, "values": {"band_gap_by_B3LYP_in_eV": 3.28}, "structure": {"cell": {"a": 5.773, "c": 9.91}, "sites": [["Zn", "2b", "1/3", "2/3", 0], ["Zn", "2b", "1/3", "2/3", 0.4318], ["Mo", "6c", 0.1454, 0.8546, 0.6982], ["O", "2a", 0, 0, 0.0554], ["O", "2b", "1/3", "2/3", 0.8039], ["O", "6c", 0.1669, 0.8331, 0.3146], ["O", "6c", 0.4882, 0.5118, 0.5831]], "relaxed_in": "r²SCAN+U (U = 2.7 eV on Mo)", "starting_structure": "a measured one from the Crystallography Open Database"}, "notes_on_the_results": {"notes": ["The DFT code calculated the crystal as relaxed in r²SCAN+U, with no atom moved, in B3LYP, which has 20% exact exchange at every range, with parameters fitted to molecules.", "Band gap (B3LYP): 3.28 eV, direct, at M. The valence bands are as high at a point near k = (0.45, 0.09, 0), to within 0.01 eV. r²SCAN+U's own gap is 2.40 eV, and direct. Here k is in the reciprocal axes of the conventional cell."]}, "run_times": {"this_calculation": ["B3LYP single point with band energies (26 atoms, 48 k-points, bands at 5 k-points): 92 s on 16 vCPUs (Intel Xeon)."]}}